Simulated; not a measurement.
{"formula": "Ag2AuBi", "space_group": "Cmcm", "property": "plasma frequency and Fermi velocity", "method": {"name": "r²SCAN", "program": "The DFT code and BoltzTraP2 26.3.1", "known_error": "In our tests on 28 metals, its plasma frequencies missed the measured ones by 13% in the median and were mostly too high, most of all in the magnets Fe and FeSn, at 1.7 and 2.6 times the measured."}, "notes": ["BoltzTraP2 interpolated the bands from 4224 irreducible k-points. The sums over the Fermi surface are at 300 K, without spin–orbit coupling. The plasma frequency is Drude's, unscreened. All electrons are taken to have one mean free path λ, which isn't calculated. Correlations that make electrons heavier are left out."], "structure": {"cell": {"a": 3.369, "b": 11.188, "c": 8.927}, "sites": [["Ag", "8f", 0, 0.1381, 0.0174], ["Au", "4c", 0, 0.7219, 0.25], ["Bi", "4c", 0, 0.4594, 0.25]], "relaxed_in": "r²SCAN", "starting_structure": "a calculated one from the Alexandria database"}, "values": {"plasma_frequency_eV": 5.51, "rms_fermi_velocity_1e5_m_per_s": 9.4, "resistivity_times_mean_free_path_1e-16_ohm_m2": 16.1, "lowest_plasma_frequency_eV": 5.46, "highest_plasma_frequency_eV": 5.55, "resistivity_times_mean_free_path_along_best_axis_1e-16_ohm_m2": 15.1, "resistivity_times_mean_free_path_along_worst_axis_1e-16_ohm_m2": 17.0}, "ground_state": {"method": "r²SCAN", "program": "dft", "energy_above_hull_meV_per_atom": 124, "magnetic_order": "none"}, "notes_on_the_results": {"notes": ["The plasma frequency is 5.55 eV along a, 5.52 along c and 5.46 along b, with a root mean square of 5.51. On their own k-mesh, these sums have 0.28 states per eV and atom at the Fermi level.", "The resistivity times λ is 15.1 × 10⁻¹⁶ Ω m² along a, 16.3 along c and 17.0 along b, with a harmonic mean of 16.1."]}, "run_times": {"this_property": ["r²SCAN single point with band energies (8 atoms, 288 k-points, bands at 88 k-points): 22 s on 4 vCPUs (AMD EPYC).", "r²SCAN single point with band energies, 12 runs (8 atoms, 288 k-points): from 14 s (bands at 238 k-points) to 25 s (bands at 320 k-points) on 16 vCPUs (AMD EPYC), summing to 3.8 min.", "BoltzTraP2, band interpolation and Boltzmann transport, 4 runs (8 atoms, 4 bands): from 11 s (88 irreducible k-points) to 20 s (1,540 irreducible k-points) on 4 vCPUs (Intel Xeon), summing to 63 s.", "BoltzTraP2, band interpolation and Boltzmann transport (8 atoms, 4 bands, 4,224 irreducible k-points): 59 s on 32 vCPUs (Intel Xeon).", "Together these used 97 vCPU-minutes."]}}